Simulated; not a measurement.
{"material": "CoAl(110) on Ni₂Si(101) (Co₂Si structure)", "family": "metal films on silicides and a germanide", "design": {"metal": "CoAl(110)", "substrate": "Ni2Si(101)"}, "interface": "CoAl(110) on Ni₂Si(101) (Co₂Si structure)", "metal_structure": "caesium chloride", "model": "A clean film on a clean face, at 0 K. It is strained to a common cell with at least six of its atoms to a layer, and never to a smaller one or a multiple of that, even where the two lattices match, so it usually meets the face at many different sites. The work of adhesion is the work to part them, or twice the metal's surface energy if that is less. The contact angle follows from it by the Young–Dupré equation.", "method": "r²SCAN+rVV10 with PAW at 450 eV, in the DFT code. The learned potential PET-MAD searched for the face's reconstruction and the film's placing, and DFT relaxed the lowest that it found, with the ceramic's lower half held and the film's outer layers rigid. There is no dipole correction. Each material's crystal and surface energy, and an insulator's band edges, were calculated once beforehand, and aren't among this design's timed runs.", "check_against_measurements": {"summary": "No measurement of wetting was found for these crystals, so the values are unchecked. On insulating oxides and halides, the same method's changes were 0.73 J/m² off, against 0.84 for predicting none.", "properties": {}}, "known_limit": "The work to part is the strained film's, while the metal's surface energy is the unstrained one. The contact angle, the cap on the work of adhesion and any interface energy therefore mix the two, and may be biased where the strain changes the film's area by over 5%, as it does in this cell. The size of that bias wasn't calculated.", "warnings": ["The film is perfectly ordered, and none of its elements is let gather at a face. Its contact angle is only formal."], "work_of_adhesion_J_per_m2": 3.61, "work_to_part_J_per_m2": 3.61, "work_to_part_before_sides_relax_J_per_m2": 4.33, "work_to_part_by_PET_MAD_J_per_m2": 3.11, "given_back_as_sides_relax_J_per_m2": {"film": 0.26, "ceramic": 0.47}, "contact_angle_degrees": 70, "metal_surface_energy_J_per_m2": 2.67, "ceramic_surface_energy_mean_of_both_faces_J_per_m2": 2.36, "first_layer_above_highest_ceramic_atom_angstrom": 1.86, "first_layer_to_nearest_ceramic_atom": {"Al–Si": {"least_angstrom": 2.43, "mean_angstrom": 2.74, "film_atoms": 9, "film_atoms_near_the_least": 6, "near_means_within_angstrom": 0.35}, "Al–Ni": {"least_angstrom": 2.33, "mean_angstrom": 2.48, "film_atoms": 9, "film_atoms_near_the_least": 9, "near_means_within_angstrom": 0.35}, "Co–Si": {"least_angstrom": 2.19, "mean_angstrom": 2.66, "film_atoms": 9, "film_atoms_near_the_least": 6, "near_means_within_angstrom": 0.35}, "Co–Ni": {"least_angstrom": 2.29, "mean_angstrom": 2.51, "film_atoms": 9, "film_atoms_near_the_least": 8, "near_means_within_angstrom": 0.35}}, "in_the_top_angstrom_of_a_cell_of_the_bare_face": "2 Si and 3 Ni", "area_angstrom2": 94.7, "film_principal_strains": [-0.0027, -0.0604], "angle_as_laid_between_film_shortest_in_plane_bond_and_face_shortest_repeat_degrees": 11.9, "k_mesh": [3, 3, 1], "crystals": ["Ni₂Si is indexed in Pnma, with a = 4.908 Å, b = 3.693 Å, c = 6.997 Å, as DFT relaxed it. It started from the Crystallography Open Database's entry 2310985, which PET-MAD relaxed first.", "CoAl is indexed in Pm-3m, with a = 2.818 Å, as DFT relaxed it. It started from the Materials Project's entry mp-284, which PET-MAD relaxed first."], "structure_relaxed_by_PET_MAD": {"cell_angstrom": [[-8.547, 3.693, 0.0], [0.0, -11.08, 0.0], [0.0, 0.0, 29.826]], "elements": ["Si", "Si", "Si", "Ni", "Ni", "Ni", "Ni", "Ni", "Ni", "Ni", "Ni", "Ni", "Si", "Si", "Si", "Ni", "Ni", "Ni", "Ni", "Ni", "Ni", "Si", "Si", "Si", "Ni", "Ni", "Ni", "Ni", "Ni", "Ni", "Ni", "Ni", "Ni", "Si", "Si", "Si", "Si", "Si", "Si", "Ni", "Ni", "Ni", "Ni", "Ni", "Ni", "Ni", "Ni", "Ni", "Si", "Si", "Si", "Ni", "Ni", "Ni", "Ni", "Ni", "Ni", "Si", "Si", "Si", "Ni", "Ni", "Ni", "Ni", "Ni", "Ni", "Ni", "Ni", "Ni", "Si", "Si", "Si", "Si", "Si", "Si", "Ni", "Ni", "Ni", "Ni", "Ni", "Ni", "Ni", "Ni", "Ni", "Si", "Si", "Si", "Ni", "Ni", "Ni", "Ni", "Ni", "Ni", "Si", "Si", "Si", "Ni", "Ni", "Ni", "Ni", "Ni", "Ni", "Ni", "Ni", "Ni", "Si", "Si", "Si", "Al", "Al", "Al", "Al", "Al", "Al", "Al", "Al", "Al", "Co", "Co", "Co", "Co", "Co", "Co", "Co", "Co", "Co", "Al", "Al", "Al", "Al", "Al", "Al", "Al", "Al", "Al", "Co", "Co", "Co", "Co", "Co", "Co", "Co", "Co", "Co", "Al", "Al", "Al", "Al", "Al", "Al", "Al", "Al", "Al", "Co", "Co", "Co", "Co", "Co", "Co", "Co", "Co", "Co", "Al", "Al", "Al", "Al", "Al", "Al", "Al", "Al", "Al", "Co", "Co", "Co", "Co", "Co", "Co", "Co", "Co", "Co"], "positions_angstrom": [[-4.565, -6.465, 5.5], [-4.565, -2.772, 5.5], [-4.565, 0.921, 5.5], [-2.954, -4.619, 5.728], [-2.954, -0.926, 5.728], [-2.954, -8.312, 5.728], [-6.806, -6.465, 6.047], [-6.806, -2.772, 6.047], [-6.806, 0.922, 6.047], [-0.358, -4.619, 5.968], [-0.358, -0.926, 5.968], [-0.358, -8.312, 5.968], [-1.615, -6.465, 5.98], [-1.615, -2.772, 5.98], [-1.615, -10.159, 5.98], [-5.164, -4.618, 6.659], [-5.164, -0.925, 6.659], [-5.164, -8.312, 6.659], [-3.466, -6.464, 7.516], [-3.466, -2.771, 7.516], [-3.466, 0.922, 7.516], [-7.253, -4.617, 7.457], [-7.253, -0.924, 7.457], [-7.253, 2.769, 7.457], [-0.068, -10.157, 7.761], [-0.068, -6.464, 7.761], [-0.068, -2.771, 7.761], [-1.872, -4.617, 7.993], [-1.872, -0.924, 7.993], [-1.872, -8.31, 7.993], [-5.942, -6.464, 8.396], [-5.942, -2.771, 8.396], [-5.942, 0.923, 8.396], [-4.159, -4.617, 8.668], [-4.159, -0.924, 8.668], [-4.159, -8.31, 8.668], [-1.65, -6.463, 9.381], [-1.65, -2.77, 9.381], [-1.65, -10.157, 9.381], [-8.43, -4.617, 9.55], [-8.43, -0.924, 9.55], [-8.43, 2.77, 9.55], [-3.958, -6.463, 10.061], [-3.958, -2.77, 10.061], [-3.958, 0.923, 10.061], [-5.89, -4.617, 10.109], [-5.89, -0.924, 10.109], [-5.89, -8.31, 10.109], [-7.248, -6.463, 10.306], [-7.248, -2.77, 10.306], [-7.248, 0.923, 10.306], [-2.325, -4.616, 10.574], [-2.325, -0.923, 10.574], [-2.325, -8.31, 10.574], [-0.703, -6.453, 11.405], [-0.675, -2.758, 11.439], [-0.697, -10.162, 11.404], [-4.314, -4.6, 11.816], [-4.335, -0.931, 11.737], [-4.27, -8.344, 11.827], [-5.626, -6.519, 12.106], [-5.672, -2.76, 12.142], [-5.652, 0.943, 11.913], [-7.526, -4.755, 12.034], [-7.548, -0.876, 11.958], [-7.53, 2.83, 12.036], [-3.046, -6.443, 12.342], [-3.038, -2.706, 12.409], [-3.061, 0.806, 12.43], [-1.342, -4.614, 12.661], [-1.276, -0.909, 12.638], [-1.262, -8.298, 12.624], [-7.201, -6.412, 13.82], [-7.773, -2.794, 13.14], [-7.31, 0.904, 13.475], [-5.64, -4.728, 13.866], [-5.506, -0.638, 13.802], [-5.587, -8.579, 13.915], [-1.449, -6.421, 14.152], [-1.14, -2.809, 14.032], [-1.092, -10.119, 13.999], [-3.146, -4.555, 14.131], [-2.722, -0.897, 14.373], [-3.014, -8.376, 14.003], [-4.311, -6.532, 14.381], [-4.216, -2.603, 14.398], [-4.079, 0.87, 14.734], [-8.266, -4.475, 14.534], [-8.101, -0.96, 14.411], [-8.089, 2.731, 14.453], [-5.63, -6.087, 16.256], [-6.419, -2.682, 14.864], [-5.872, 0.935, 16.078], [-1.447, -4.503, 15.678], [-1.042, -0.84, 16.101], [-1.736, -8.015, 15.989], [-3.084, -5.918, 16.305], [-2.457, -2.626, 16.205], [-2.36, 0.946, 16.148], [-4.731, -3.781, 16.293], [-4.452, -1.134, 16.197], [-4.183, -8.178, 16.124], [-0.243, -6.306, 16.235], [0.135, -2.916, 16.254], [0.386, -10.037, 16.136], [-7.031, -4.185, 16.419], [-6.77, -1.08, 16.313], [-6.65, 2.948, 16.167], [-10.492, -14.062, 18.291], [-11.626, -7.513, 18.183], [-8.689, -5.012, 18.273], [-9.667, -9.536, 18.303], [-6.818, -6.997, 18.342], [-12.445, -12.046, 18.294], [-7.82, -11.524, 18.421], [-13.44, -5.457, 18.219], [-5.76, -13.653, 18.261], [-11.059, -5.199, 18.242], [-12.042, -9.773, 18.354], [-9.229, -7.273, 18.251], [-10.102, -11.803, 18.073], [-7.258, -9.264, 18.247], [-12.923, -3.188, 18.332], [-8.068, -13.843, 18.422], [-5.485, -11.396, 18.309], [-6.268, -15.869, 18.404], [-12.005, -4.212, 20.295], [-12.976, -8.706, 20.311], [-10.133, -6.248, 20.278], [-11.059, -10.774, 20.297], [-8.23, -8.284, 20.283], [-5.344, -5.855, 20.343], [-9.169, -12.809, 20.313], [-6.328, -10.334, 20.313], [-7.242, -14.866, 20.363], [-9.627, -3.995, 20.335], [-10.609, -8.5, 20.313], [-7.742, -6.032, 20.348], [-8.713, -10.538, 20.359], [-5.842, -8.097, 20.323], [-11.518, -13.03, 20.336], [-6.788, -12.6, 20.368], [-12.504, -6.457, 20.308], [-13.416, -10.976, 20.364], [-10.589, -14.045, 22.333], [-11.539, -7.479, 22.333], [-8.69, -5.017, 22.333], [-9.64, -9.531, 22.333], [-6.791, -7.069, 22.333], [-12.488, -11.993, 22.333], [-7.74, -11.582, 22.333], [-13.438, -5.427, 22.333], [-5.841, -13.634, 22.333], [-11.064, -5.222, 22.333], [-12.014, -9.736, 22.333], [-9.165, -7.274, 22.333], [-10.114, -11.788, 22.333], [-7.265, -9.326, 22.333], [-12.963, -3.17, 22.333], [-8.215, -13.84, 22.333], [-5.366, -11.377, 22.333], [-6.316, -15.891, 22.333], [-12.014, -4.196, 24.326], [-12.963, -8.71, 24.326], [-10.114, -6.248, 24.326], [-11.064, -10.762, 24.326], [-8.215, -8.3, 24.326], [-5.366, -5.838, 24.326], [-9.165, -12.814, 24.326], [-6.316, -10.352, 24.326], [-7.265, -14.865, 24.326], [-9.64, -3.991, 24.326], [-10.589, -8.505, 24.326], [-7.74, -6.043, 24.326], [-8.69, -10.557, 24.326], [-5.841, -8.094, 24.326], [-11.539, -13.019, 24.326], [-6.791, -12.608, 24.326], [-12.488, -6.453, 24.326], [-13.438, -10.967, 24.326]]}, "structure_relaxed_by_DFT": {"cell_angstrom": [[-8.547, 3.693, 0.0], [0.0, -11.08, 0.0], [0.0, 0.0, 29.826]], "elements": ["Si", "Si", "Si", "Ni", "Ni", "Ni", "Ni", "Ni", "Ni", "Ni", "Ni", "Ni", "Si", "Si", "Si", "Ni", "Ni", "Ni", "Ni", "Ni", "Ni", "Si", "Si", "Si", "Ni", "Ni", "Ni", "Ni", "Ni", "Ni", "Ni", "Ni", "Ni", "Si", "Si", "Si", "Si", "Si", "Si", "Ni", "Ni", "Ni", "Ni", "Ni", "Ni", "Ni", "Ni", "Ni", "Si", "Si", "Si", "Ni", "Ni", "Ni", "Ni", "Ni", "Ni", "Si", "Si", "Si", "Ni", "Ni", "Ni", "Ni", "Ni", "Ni", "Ni", "Ni", "Ni", "Si", "Si", "Si", "Si", "Si", "Si", "Ni", "Ni", "Ni", "Ni", "Ni", "Ni", "Ni", "Ni", "Ni", "Si", "Si", "Si", "Ni", "Ni", "Ni", "Ni", "Ni", "Ni", "Si", "Si", "Si", "Ni", "Ni", "Ni", "Ni", "Ni", "Ni", "Ni", "Ni", "Ni", "Si", "Si", "Si", "Al", "Al", "Al", "Al", "Al", "Al", "Al", "Al", "Al", "Co", "Co", "Co", "Co", "Co", "Co", "Co", "Co", "Co", "Al", "Al", "Al", "Al", "Al", "Al", "Al", "Al", "Al", "Co", "Co", "Co", "Co", "Co", "Co", "Co", "Co", "Co", "Al", "Al", "Al", "Al", "Al", "Al", "Al", "Al", "Al", "Co", "Co", "Co", "Co", "Co", "Co", "Co", "Co", "Co", "Al", "Al", "Al", "Al", "Al", "Al", "Al", "Al", "Al", "Co", "Co", "Co", "Co", "Co", "Co", "Co", "Co", "Co"], "positions_angstrom": [[-4.565, -6.465, 5.5], [-4.565, -2.772, 5.5], [-4.565, 0.921, 5.5], [-2.954, -4.619, 5.728], [-2.954, -0.926, 5.728], [-2.954, -8.312, 5.728], [-6.806, -6.465, 6.047], [-6.806, -2.772, 6.047], [-6.806, 0.922, 6.047], [-0.358, -4.619, 5.968], [-0.358, -0.926, 5.968], [-0.358, -8.312, 5.968], [-1.615, -6.465, 5.98], [-1.615, -2.772, 5.98], [-1.615, -10.159, 5.98], [-5.164, -4.618, 6.659], [-5.164, -0.925, 6.659], [-5.164, -8.312, 6.659], [-3.466, -6.464, 7.516], [-3.466, -2.771, 7.516], [-3.466, 0.922, 7.516], [-7.253, -4.617, 7.457], [-7.253, -0.924, 7.457], [-7.253, 2.769, 7.457], [-0.068, -10.157, 7.761], [-0.068, -6.464, 7.761], [-0.068, -2.771, 7.761], [-1.872, -4.617, 7.993], [-1.872, -0.924, 7.993], [-1.872, -8.31, 7.993], [-5.942, -6.464, 8.396], [-5.942, -2.771, 8.396], [-5.942, 0.923, 8.396], [-4.159, -4.617, 8.668], [-4.159, -0.924, 8.668], [-4.159, -8.31, 8.668], [-1.65, -6.463, 9.381], [-1.65, -2.77, 9.381], [-1.65, -10.157, 9.381], [-8.43, -4.617, 9.55], [-8.43, -0.924, 9.55], [-8.43, 2.77, 9.55], [-3.958, -6.463, 10.061], [-3.958, -2.77, 10.061], [-3.958, 0.923, 10.061], [-5.89, -4.617, 10.109], [-5.89, -0.924, 10.109], [-5.89, -8.31, 10.109], [-7.248, -6.463, 10.306], [-7.248, -2.77, 10.306], [-7.248, 0.923, 10.306], [-2.325, -4.616, 10.574], [-2.325, -0.923, 10.574], [-2.325, -8.31, 10.574], [-0.7, -6.451, 11.404], [-0.672, -2.759, 11.414], [-0.702, -10.165, 11.379], [-4.32, -4.608, 11.788], [-4.326, -0.931, 11.702], [-4.267, -8.351, 11.785], [-5.614, -6.531, 12.095], [-5.65, -2.767, 12.121], [-5.657, 0.944, 11.887], [-7.532, -4.786, 12.042], [-7.559, -0.868, 11.957], [-7.542, 2.822, 12.051], [-3.051, -6.452, 12.343], [-3.031, -2.711, 12.401], [-3.082, 0.804, 12.454], [-1.341, -4.608, 12.633], [-1.271, -0.916, 12.609], [-1.25, -8.305, 12.599], [-7.144, -6.43, 13.832], [-7.729, -2.81, 13.122], [-7.24, 0.895, 13.502], [-5.613, -4.718, 13.84], [-5.459, -0.655, 13.74], [-5.519, -8.553, 13.842], [-1.403, -6.411, 14.106], [-1.088, -2.796, 13.988], [-0.989, -10.155, 13.925], [-3.13, -4.554, 14.102], [-2.688, -0.894, 14.362], [-2.938, -8.388, 14.024], [-4.277, -6.539, 14.355], [-4.205, -2.61, 14.369], [-4.061, 0.862, 14.739], [-8.258, -4.482, 14.525], [-8.084, -0.966, 14.382], [-8.026, 2.701, 14.49], [-5.6, -6.042, 16.197], [-6.41, -2.668, 14.856], [-5.95, 0.945, 15.928], [-1.442, -4.507, 15.635], [-1.042, -0.851, 16.076], [-1.75, -7.949, 16.0], [-3.082, -5.91, 16.287], [-2.469, -2.636, 16.141], [-2.262, 0.996, 16.063], [-4.729, -3.751, 16.287], [-4.486, -1.127, 16.118], [-4.191, -8.18, 16.083], [-0.224, -6.289, 16.21], [0.102, -2.933, 16.241], [0.418, -10.06, 16.108], [-7.024, -4.178, 16.39], [-6.768, -1.072, 16.301], [-6.572, 2.99, 16.17], [-10.5, -14.056, 18.273], [-11.639, -7.498, 18.087], [-8.713, -5.013, 18.215], [-9.682, -9.54, 18.268], [-6.83, -6.992, 18.326], [-12.452, -12.045, 18.273], [-7.836, -11.527, 18.39], [-13.458, -5.466, 18.163], [-5.772, -13.65, 18.238], [-11.074, -5.191, 18.203], [-12.055, -9.766, 18.273], [-9.236, -7.278, 18.205], [-10.112, -11.807, 18.041], [-7.275, -9.258, 18.197], [-12.938, -3.191, 18.276], [-8.082, -13.845, 18.39], [-5.503, -11.396, 18.255], [-6.28, -15.872, 18.356], [-12.016, -4.213, 20.25], [-12.982, -8.704, 20.26], [-10.15, -6.25, 20.23], [-11.075, -10.769, 20.251], [-8.242, -8.284, 20.243], [-5.352, -5.853, 20.304], [-9.175, -12.811, 20.281], [-6.334, -10.334, 20.268], [-7.252, -14.868, 20.325], [-9.638, -3.999, 20.293], [-10.62, -8.503, 20.255], [-7.762, -6.029, 20.299], [-8.724, -10.539, 20.311], [-5.854, -8.096, 20.266], [-11.526, -13.029, 20.288], [-6.797, -12.599, 20.324], [-12.514, -6.459, 20.243], [-13.428, -10.974, 20.316], [-10.599, -14.044, 22.301], [-11.549, -7.479, 22.301], [-8.7, -5.017, 22.301], [-9.649, -9.53, 22.301], [-6.8, -7.068, 22.301], [-12.498, -11.993, 22.301], [-7.75, -11.582, 22.301], [-13.448, -5.427, 22.301], [-5.851, -13.634, 22.301], [-11.074, -5.222, 22.301], [-12.023, -9.736, 22.301], [-9.175, -7.274, 22.301], [-10.124, -11.788, 22.301], [-7.275, -9.325, 22.301], [-12.973, -3.17, 22.301], [-8.225, -13.839, 22.301], [-5.376, -11.377, 22.301], [-6.326, -15.891, 22.301], [-12.023, -4.196, 24.294], [-12.973, -8.71, 24.294], [-10.124, -6.248, 24.294], [-11.074, -10.762, 24.294], [-8.225, -8.3, 24.294], [-5.376, -5.837, 24.294], [-9.175, -12.813, 24.294], [-6.326, -10.351, 24.294], [-7.275, -14.865, 24.294], [-9.649, -3.991, 24.294], [-10.599, -8.505, 24.294], [-7.75, -6.042, 24.294], [-8.7, -10.556, 24.294], [-5.851, -8.094, 24.294], [-11.549, -13.019, 24.294], [-6.8, -12.608, 24.294], [-12.498, -6.453, 24.294], [-13.448, -10.967, 24.294]]}, "run_times": ["search of a film's placings with PET-MAD (180 atoms): 168 s on 16 vCPUs (AMD EPYC).", "r²SCAN+rVV10 relaxation of a slab, 5 runs (72 to 180 atoms): 65 to 2,103 s each on 16 vCPUs (AMD EPYC)."]}